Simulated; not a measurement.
{"formula": "K4Pb9", "space_group": "P2_1/m", "property": "Bader charges", "method": {"name": "r²SCAN, with Bader's analysis of the density", "program": "our DFT code", "known_error": "In our tests on over 100 crystals, our DFT code's and VASP's mean charges of an element differed by 0.01 e in the median, and by about 0.3 e at most, in perchlorates, where our DFT code's match a calculation with all the electrons."}, "notes": ["Sites are numbered by element in the order of the structure's list, and are given only where an element's atoms differ by 0.05 e or more.", "A Bader charge is not an oxidation state: in a salt it's usually smaller, and in an alloy it also counts how the atoms share the space.", "Our own script averages the atoms' charges, and gives any maximum of the density on a bond between two like atoms of a non-metal or metalloid to those atoms.", "The values leave out spin–orbit coupling.", "The remaining notes are on the crystal's structure and ground state.", "Without spin–orbit coupling, the gap in r²SCAN of a compound of Pb, Bi or Po can be far wider than the real one, as it is in PbTe and Bi₂Te₃."], "caution": "The crystal's structure or ground state is in some doubt; see the notes after the results.", "values": {"mean_charges_e": {"K": 0.77, "Pb": -0.34}, "charges_of_unlike_sites_e": {"Pb1": -0.57, "Pb2": -0.28, "Pb3": -0.57, "Pb4": -0.35, "Pb5": -0.21, "Pb6": -0.27, "Pb7": -0.38, "Pb8": -0.35, "Pb9": -0.28, "Pb10": -0.22, "Pb11": -0.42, "Pb12": -0.29}, "mean_basin_volumes_Å3": {"K": 26.3, "Pb": 45.3}}, "structure": {"cell": {"a": 9.656, "b": 13.516, "c": 16.13, "beta": 102.88}, "sites": [["K", "2e", 0.1299, 0.25, 0.205], ["K", "2e", 0.2651, 0.25, 0.5672], ["K", "4f", 0.0516, -0.0023, 0.365], ["K", "4f", 0.3197, 0.5986, 0.9058], ["K", "4f", 0.3763, 0.5705, 0.2144], ["Pb", "2e", 0.4531, 0.25, 0.9262], ["Pb", "2e", 0.5169, 0.25, 0.2459], ["Pb", "2e", 0.8429, 0.25, 0.3136], ["Pb", "2e", 0.8704, 0.25, 0.5093], ["Pb", "2e", 0.944, 0.25, 0.7569], ["Pb", "2e", 0.9502, 0.25, 0.975], ["Pb", "4f", 0.0082, 0.0615, 0.8785], ["Pb", "4f", 0.2426, 0.1349, 0.7833], ["Pb", "4f", 0.258, 0.1338, 0.0259], ["Pb", "4f", 0.3034, 0.5668, 0.6212], ["Pb", "4f", 0.3873, 0.1312, 0.3788], ["Pb", "4f", 0.3878, 0.633, 0.4498]], "relaxed_in": "r²SCAN", "starting_structure": "a measured one from the Crystallography Open Database"}, "ground_state": {"method": "r²SCAN", "program": "our DFT code", "energy_above_hull_meV_per_atom": 0, "magnetic_order": "none"}, "notes_on_the_results": {"notes": ["The remaining notes are on the crystal's structure and ground state.", "The ground state's band edges weren't searched for again with spin–orbit coupling, so its gap with that may be too wide."]}, "run_times": {"this_property": ["Our DFT code, r²SCAN single point with Bader charges (52 atoms, 24 k-points): 65 s on 16 vCPUs (AMD EPYC)."]}}